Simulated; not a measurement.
{"formula": "PrRu4P12", "space_group": "Im-3", "property": "the elastic constants, and the bulk, shear and Young's moduli", "method": {"name": "small strains, starting from the crystal as relaxed in r²SCAN+D3", "program": "our DFT code", "run_in": "r²SCAN+D3", "as_run": ["Our DFT code strained the relaxed crystal, in r²SCAN+D3."], "in_general": "The cell is strained slightly along each independent direction, its atoms are relaxed, and the elastic constants are read from the stresses, in the ground state's own method and magnetic order. The moduli are Hill's means for a dense polycrystal at 0 K. They say how a perfect crystal gives at first, and nothing of when it yields or breaks. Our DFT code, VASP or ABINIT gives the forces and stresses, and our own scripts fit the constants to them. Outside our DFT code they also relax the atoms, and they correct VASP's stress for its cutoff.", "caveats": ["Our PAW files hold the 4f electrons of Pr in the core, as those of a trivalent ion, so its 4f moments and levels are left out unless a method treats that shell by name."]}, "notes": ["Our DFT code strained the relaxed crystal, in r²SCAN+D3."], "values": {"bulk_modulus_in_GPa": 181, "shear_modulus_in_GPa": 113, "Young's_modulus_in_GPa": 282}, "structure": {"cell": {"a": 8.041}, "sites": [["Pr", "2a", 0, 0, 0], ["Ru", "8c", 0.25, 0.25, 0.25], ["P", "24g", 0, 0.1436, 0.3582]], "relaxed_in": "r²SCAN+D3", "starting_structure": "a calculated one from the Materials Project"}, "notes_on_the_results": {"notes": ["Elastic constants in GPa (atoms relaxed under strains of about 2%): C₁₁ = 329, C₁₂ = 106, C₄₄ = 115.", "A polycrystal, by Hill's mean: bulk modulus 181 GPa, shear modulus 113 GPa, Young's modulus 282 GPa, Poisson's ratio 0.24."]}, "run_times": {"this_calculation": ["Our DFT code, r²SCAN+D3 relaxation in a fixed cell for the elastic constants, 2 runs (17 atoms, 10×10×10 k-mesh, 5 steps): 97 s to 1.8 min each on 16 vCPUs (AMD EPYC)."]}}